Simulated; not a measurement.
{"formula": "ScCo6Ga6", "space_group": "Immm", "property": "magnetic ground state among collinear orders", "method": {"name": "r²SCAN", "program": "dft", "known_error": "On metals of V to Ni other than oxides and halides in our tests, it told rightly whether a magnet has a net moment or is an antiferromagnet in 82 of 96, made strong magnets' net moments 14% too large on average, and gave moments to 13 of 22 that have no magnetic order. Its competing phases and elements may have used any of our builds. Put on one zero, their energies agreed within 0.13 meV per atom in nine of ten, but about one magnetic run in fifty ended in another state."}, "notes": ["The moments are spins alone, and a site's is that within a sphere whose radius is about 0.4 of its atom's shortest bond.", "A label such as Co1 counts that element's sites, in the structure's order.", "Plain r²SCAN's moments in the antiferromagnetic metals that we tested were about right where the measured ones are large, but 1 to 2 μB too high where those are about 2 μB or less. Plain r²SCAN also gives moments, small or large, to many metals that have no magnetic order."], "caution": "Some of these results are doubtful; see the notes after them.", "values": {"magnetic_order": "antiferromagnetic", "kind_of_order_is_decided_in_this_method": true, "net_moment_μB_per_formula_unit": 0.0, "site_moments_μB": {"Co1": [1.7, -1.7], "Co2": [1.65, -1.65], "Ga1": [0.04, -0.04]}, "list_of_orders": [{"order": "the ground state's order (spins opposed in none of the Co1–Co2 pairs at 2.45 Å, all of the Co1–Co1 pairs at 4.00 Å and all of the Co2–Co2 pairs at 4.18 Å)", "energy_meV_per_magnetic_atom": -8.0}, {"order": "parallel spins", "energy_meV_per_magnetic_atom": 0}, {"order": "spins opposed in half of the Co1–Co2 pairs at 2.45 Å, all of the Co1–Co1 pairs at 4.00 Å and all of the Co2–Co2 pairs at 4.18 Å", "energy_meV_per_magnetic_atom": 79}, {"order": "spins opposed in all of the Co1–Co2 pairs at 2.45 Å, all of the Co1–Co1 pairs at 4.00 Å and all of the Co2–Co2 pairs at 4.18 Å", "energy_meV_per_magnetic_atom": 124}]}, "structure": {"cell": {"a": 4.924, "b": 8.344, "c": 8.456}, "sites": [["Sc", "2a", 0, 0, 0], ["Co", "4h", 0, 0.2604, 0.5], ["Co", "8k", 0.25, 0.25, 0.25], ["Ga", "4g", 0, 0.3403, 0], ["Ga", "4i", 0, 0, 0.3432], ["Ga", "4j", 0.5, 0, 0.1833]], "relaxed_in": "r²SCAN", "starting_structure": "a calculated one from the Alexandria database"}, "ground_state": {"method": "r²SCAN", "program": "dft", "energy_above_hull_meV_per_atom": 0}, "notes_on_the_results": {"notes": ["By their coarse meshes of k-points, the list's energies can be several meV off.", "Spins are parallel out to 2.46 Å, and opposed in all of the Co1–Co1 pairs at 4.00 Å and in all of the Co2–Co2 pairs at 4.17 Å. The spins form alternating (010) layers, 4.2 Å apart.", "This is the lowest state found from 19 collinear starts. The list's distances and energies, per Co, are from rougher runs with fewer k-points, on the structure relaxed from parallel spins. With the two compared states relaxed and with the full k-points, this state lies 6.9 meV per Co below parallel spins. The list leaves out further states, from +80 up."]}}